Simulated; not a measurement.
{"formula": "Pb4Sb6S13", "space_group": "C2/m", "property": "band gap under pressure", "method": {"name": "r²SCAN+rVV10, from cells of slightly less and more volume with the shape and atoms relaxed, at 0 K", "program": "dft", "known_error": "In our tests of r²SCAN on nine mostly stiff crystals without moments, the gap's dE/d ln V was on average 1.0 eV from the measured one and its dE/dP 7 meV per GPa, though a soft crystal's error per GPa can be many times that."}, "notes": ["Its molecules, chains or layers are only weakly bound to one another, so the modulus, and any slope per GPa, is rough.", "The slopes leave out spin–orbit coupling, which can change them.", "The remaining notes are on the crystal's structure and ground state.", "Without spin–orbit coupling, a narrow gap in r²SCAN+rVV10 of a compound of Sb, Te, Hg or Tl can be too wide as well as too narrow."], "caution": "Some of these results are doubtful; see the notes after them.", "values": {"gap_slope_with_pressure_meV_per_GPa": -36.4, "gap_slope_with_log_volume_eV": 1.24, "least_direct_gap_slope_with_log_volume_eV": 1.24, "hydrostatic_bulk_modulus_GPa": 34.0}, "structure": {"cell": {"a": 33.232, "b": 3.926, "c": 23.794, "beta": 132.92}, "sites": [["Pb", "4i", 0.0199, 0, 0.2511], ["Pb", "4i", 0.1337, 0, 0.9894], ["Pb", "4i", 0.1659, 0, 0.4869], ["Pb", "4i", 0.1947, 0, 0.7016], ["Sb", "4i", 0.195, 0, 0.8857], ["Sb", "4i", 0.3357, 0, 0.6743], ["Sb", "4i", 0.3551, 0, 0.851], ["Sb", "4i", 0.4211, 0, 0.3118], ["Sb", "4i", 0.4396, 0, 0.5032], ["Sb", "4i", 0.4922, 0, 0.9093], ["S", "4i", 0.0516, 0, 0.4164], ["S", "4i", 0.0619, 0, 0.013], ["S", "4i", 0.0749, 0, 0.2014], ["S", "4i", 0.0792, 0, 0.6057], ["S", "4i", 0.0914, 0, 0.7786], ["S", "4i", 0.2035, 0, 0.2415], ["S", "4i", 0.2235, 0, 0.4196], ["S", "4i", 0.3065, 0, 0.8934], ["S", "4i", 0.3133, 0, 0.0527], ["S", "4i", 0.3208, 0, 0.2234], ["S", "4i", 0.34, 0, 0.4209], ["S", "4i", 0.3894, 0, 0.6371], ["S", "4i", 0.4563, 0, 0.1303]], "relaxed_in": "r²SCAN+rVV10", "starting_structure": "a calculated one from the Open Quantum Materials Database"}, "ground_state": {"method": "r²SCAN+rVV10", "program": "dft", "energy_above_hull_meV_per_atom": 7, "band_gap_eV": 1.13, "band_gap_with_spin_orbit_eV": 1.06, "magnetic_order": "none"}, "notes_on_the_results": {"notes": ["With 2% less and more volume (steps of 0.02 in ln V), and the shape and atoms relaxed, the pressure changes by +0.74 and −0.62 GPa, which is a bulk modulus of 34.0 GPa. Each 1% of volume changes a by 0.48%, b by 0.15% and c by 0.41%, and the angles too.", "The r²SCAN+rVV10 gap changes by −26 meV when squeezed and by +23 meV when stretched, so dE/d ln V is 1.24 eV and dE/dP is −36.4 meV per GPa.", "The gap stays direct, so the least direct gap has nearly the same slope.", "Its elastic constants didn't settle whether the structure is mechanically stable, and these results are for it with its symmetry kept."]}, "run_times": {"this_property": ["r²SCAN+rVV10 relaxation in a fixed cell, 7 runs (46 atoms, 40 k-points): from 84 s (5 steps) to 3.0 min (8 steps) on 16 vCPUs (Intel Xeon), summing to 16 min.", "r²SCAN+rVV10 single point with band energies, 3 runs (46 atoms, 12 k-points, bands at 23 k-points): 33 to 44 s each on 16 vCPUs (Intel Xeon), summing to 1.9 min.", "Together these used 4.6 vCPU-hours."]}}